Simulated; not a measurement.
{"material": "amorphous Ti₀.₉Sn₀.₁O₂ on GaN", "family": "amorphous insulators on GaN and silicon carbide", "design": {"channel": "GaN", "host": "Ti", "guest": "Sn", "share": 0.1, "nitrogen": 0}, "what": "one periodic stack of amorphous Ti₀.₉Sn₀.₁O₂ and GaN(0001), with two interfaces", "formula": "Ga120Sn4Ti33H18N120O83", "method": "Quenched from the melt with the learned potential PET-MAD, and partly relaxed in r²SCAN with the channel's inner planes held. The barriers use this stack's line-up, HSE06 edges for the channel, and dielectric-dependent PBE0 edges for the vibrating glass. The channel is two mirrored halves, whose backs are capped with hydrogen and face each other across a gap.", "check_against_measurements": {"summary": "Barriers for holes were compared with 18 photoemission values from three groups, mostly of simple oxides on GaN. A change of insulator within one group's values was 0.63 eV off, against 1.03 eV for predicting no change, but among the metal oxides alone it was hardly better than predicting no change. Barriers for electrons failed the same check (1.6 eV off, no better than no change), and oxynitrides, the interface's own dipole and the other properties are unchecked.", "properties": {"barrier for holes": {"bar": "missed, with an error in a change of 0.63 eV, where 0.5 was allowed and predicting no change gives 1.03", "least_change_taken_as_resolved": "0.65 eV"}}, "failed": {"barrier for electrons": "an error in a change of 1.63 eV, against a bar of 0.50 and 1.60 for predicting no change"}}, "known_limit": "Against 12 measured cases on GaN and SiC, ten of this method's conduction edges were within about 0.8 eV, as often high as low. MgO's was about 3 eV too low, and that of an oxide of Al and Ti 1.5 eV too high. So a change in the barrier for electrons between insulators was no better than predicting none.", "caveats": ["By our own rule, a cell is partly crystallised if its cations' strongest Bragg peak is over half a perfect crystal's. Glassy ones have 0.15 to 0.4 of it, and some lie between.", "The hybrid's gaps of these glasses can miss those of real films by about 2 eV either way. Silica's is 9.9 eV against a measured 8.9 (Afanas'ev and Stesmans, 2000), and MgO's barriers on GaN are 2.3 eV for holes and 0.1 for electrons, against a measured 1.2 and 2.8 (Supardan and colleagues, 2019)."], "against_photoemission": "This very pair wasn't compared. In the check's TiO₂ on GaN, the insulator's conduction edge over the channel's valence edge is 0.53 eV above one group's measured value, and the barrier for holes is 0.34 eV above one group's measured value. This design may miss by another amount.", "quench_ps": 13.8, "partly_crystallised": false, "strongest_bragg_peak_of_the_cations": 0.259, "barriers_ev": {"electrons": 0.464, "holes": 1.073}, "r2scan_gap_at_one_k_point_ev": 2.398, "largest_force_left_ev_angstrom": 0.052, "structure_from_learned_potential": {"lattice_angstrom": [[9.567, 5.524, 0.0], [-9.567, 5.524, 0.0], [0.0, 0.0, 45.928]], "sites_fractional": [["Ga", 0.9981, 0.4994, 0.6105], ["Ga", 0.1672, 0.8374, 0.6107], ["Ga", 0.9981, 0.0013, 0.6109], ["Ga", 0.1669, 0.3366, 0.6113], ["Ga", 0.333, 0.6667, 0.6104], ["Ga", 0.3373, 0.1712, 0.612], ["Ga", 0.499, 0.5025, 0.6114], ["Ga", 0.6667, 0.8392, 0.6126], ["Ga", 0.5015, 0.0048, 0.6109], ["Ga", 0.6677, 0.3368, 0.6085], ["Ga", 0.8345, 0.6691, 0.6093], ["Ga", 0.8324, 0.1687, 0.6102], ["N", 0.1659, 0.6681, 0.5976], ["N", 0.3357, 0.005, 0.5971], ["N", 0.1683, 0.1689, 0.5984], ["N", 0.3332, 0.5007, 0.5965], ["N", 0.4994, 0.8363, 0.5973], ["N", 0.5009, 0.3381, 0.5964], ["N", 0.6656, 0.6713, 0.5982], ["N", 0.8316, 0.0018, 0.5965], ["N", 0.6669, 0.1691, 0.5961], ["N", 0.834, 0.5017, 0.5955], ["N", 0.001, 0.8373, 0.5965], ["N", 1.0, 0.3336, 0.5964], ["Ga", 0.1666, 0.6668, 0.5547], ["Ga", 0.3341, 0.0011, 0.5547], ["Ga", 0.1671, 0.1671, 0.5552], ["Ga", 0.3333, 0.4998, 0.5544], ["Ga", 0.5004, 0.8339, 0.5548], ["Ga", 0.4997, 0.334, 0.5543], ["Ga", 0.666, 0.6674, 0.555], ["Ga", 0.8327, 0.9999, 0.5545], ["Ga", 0.6668, 0.1666, 0.554], ["Ga", 0.8337, 0.5, 0.5537], ["Ga", 0.0004, 0.8342, 0.5543], ["Ga", 0.0, 0.3332, 0.5544], ["N", 0.0, 0.5, 0.5404], ["N", 0.1667, 0.8333, 0.5404], ["N", 0.0, 0.0, 0.5404], ["N", 0.1667, 0.3333, 0.5404], ["N", 0.3333, 0.6667, 0.5404], ["N", 0.3333, 0.1667, 0.5404], ["N", 0.5, 0.5, 0.5404], ["N", 0.6667, 0.8333, 0.5404], ["N", 0.5, 0.0, 0.5404], ["N", 0.6667, 0.3333, 0.5404], ["N", 0.8333, 0.6667, 0.5404], ["N", 0.8333, 0.1667, 0.5404], ["Ga", 0.0, 0.5, 0.4978], ["Ga", 0.1667, 0.8333, 0.4978], ["Ga", 0.0, 0.0, 0.4978], ["Ga", 0.1667, 0.3333, 0.4978], ["Ga", 0.3333, 0.6667, 0.4978], ["Ga", 0.3333, 0.1667, 0.4978], ["Ga", 0.5, 0.5, 0.4978], ["Ga", 0.6667, 0.8333, 0.4978], ["Ga", 0.5, 0.0, 0.4978], ["Ga", 0.6667, 0.3333, 0.4978], ["Ga", 0.8333, 0.6667, 0.4978], ["Ga", 0.8333, 0.1667, 0.4978], ["N", 0.1667, 0.6667, 0.4839], ["N", 0.3333, 1.0, 0.4839], ["N", 0.1667, 0.1667, 0.4839], ["N", 0.3333, 0.5, 0.4839], ["N", 0.5, 0.8333, 0.4839], ["N", 0.5, 0.3333, 0.4839], ["N", 0.6667, 0.6667, 0.4839], ["N", 0.8333, 1.0, 0.4839], ["N", 0.6667, 0.1667, 0.4839], ["N", 0.8333, 0.5, 0.4839], ["N", 0.0, 0.8333, 0.4839], ["N", 1.0, 0.3333, 0.4839], ["Ga", 0.1667, 0.6667, 0.4413], ["Ga", 0.3333, 1.0, 0.4413], ["Ga", 0.1667, 0.1667, 0.4413], ["Ga", 0.3333, 0.5, 0.4413], ["Ga", 0.5, 0.8333, 0.4413], ["Ga", 0.5, 0.3333, 0.4413], ["Ga", 0.6667, 0.6667, 0.4413], ["Ga", 0.8333, 1.0, 0.4413], ["Ga", 0.6667, 0.1667, 0.4413], ["Ga", 0.8333, 0.5, 0.4413], ["Ga", 0.0, 0.8333, 0.4413], ["Ga", 1.0, 0.3333, 0.4413], ["N", 0.0, 0.5, 0.4273], ["N", 0.1667, 0.8333, 0.4273], ["N", 0.0, 0.0, 0.4273], ["N", 0.1667, 0.3333, 0.4273], ["N", 0.3333, 0.6667, 0.4273], ["N", 0.3333, 0.1667, 0.4273], ["N", 0.5, 0.5, 0.4273], ["N", 0.6667, 0.8333, 0.4273], ["N", 0.5, 0.0, 0.4273], ["N", 0.6667, 0.3333, 0.4273], ["N", 0.8333, 0.6667, 0.4273], ["N", 0.8333, 0.1667, 0.4273], ["Ga", 0.0, 0.5, 0.3847], ["Ga", 0.1667, 0.8333, 0.3847], ["Ga", 0.0, 0.0, 0.3847], ["Ga", 0.1667, 0.3333, 0.3847], ["Ga", 0.3333, 0.6667, 0.3847], ["Ga", 0.3333, 0.1667, 0.3847], ["Ga", 0.5, 0.5, 0.3847], ["Ga", 0.6667, 0.8333, 0.3847], ["Ga", 0.5, 0.0, 0.3847], ["Ga", 0.6667, 0.3333, 0.3847], ["Ga", 0.8333, 0.6667, 0.3847], ["Ga", 0.8333, 0.1667, 0.3847], ["N", 0.1667, 0.6667, 0.3708], ["N", 0.3333, 1.0, 0.3708], ["N", 0.1667, 0.1667, 0.3708], ["N", 0.3333, 0.5, 0.3708], ["N", 0.5, 0.8333, 0.3708], ["N", 0.5, 0.3333, 0.3708], ["N", 0.6667, 0.6667, 0.3708], ["N", 0.8333, 1.0, 0.3708], ["N", 0.6667, 0.1667, 0.3708], ["N", 0.8333, 0.5, 0.3708], ["N", 0.0, 0.8333, 0.3708], ["N", 1.0, 0.3333, 0.3708], ["H", 0.3333, 1.0, 0.3486], ["H", 0.1667, 0.1667, 0.3486], ["H", 0.3333, 0.5, 0.3486], ["H", 0.5, 0.8333, 0.3486], ["H", 0.6667, 0.6667, 0.3486], ["H", 0.6667, 0.1667, 0.3486], ["H", 0.8333, 0.5, 0.3486], ["H", 0.0, 0.8333, 0.3486], ["H", 1.0, 0.3333, 0.3486], ["Ga", 0.9909, 0.4946, 0.9989], ["Ga", 0.1569, 0.8247, 0.9995], ["Ga", 0.0006, 0.0052, 0.9976], ["Ga", 0.1649, 0.3351, 0.9993], ["Ga", 0.3316, 0.6653, 0.0032], ["Ga", 0.3284, 0.1648, 0.0], ["Ga", 0.4948, 0.5006, 0.0006], ["Ga", 0.6648, 0.8354, 0.0015], ["Ga", 0.4906, 0.9929, 0.9992], ["Ga", 0.6597, 0.328, 0.0004], ["Ga", 0.8253, 0.6652, 0.0017], ["Ga", 0.8291, 0.1647, 0.9997], ["N", 0.1586, 0.6602, 0.0142], ["N", 0.3239, 0.9945, 0.0133], ["N", 0.1659, 0.1694, 0.014], ["N", 0.3289, 0.4979, 0.0153], ["N", 0.4979, 0.8347, 0.015], ["N", 0.4956, 0.3326, 0.0136], ["N", 0.6616, 0.6663, 0.0152], ["N", 0.834, 0.002, 0.0137], ["N", 0.6588, 0.1601, 0.0138], ["N", 0.8259, 0.4963, 0.0141], ["N", 0.9957, 0.8341, 0.0129], ["N", 0.997, 0.3327, 0.0133], ["Ga", 0.1649, 0.6656, 0.0566], ["Ga", 0.3322, 0.9992, 0.0561], ["Ga", 0.1665, 0.1671, 0.0561], ["Ga", 0.3326, 0.499, 0.0571], ["Ga", 0.5004, 0.8344, 0.0571], ["Ga", 0.4995, 0.3333, 0.0563], ["Ga", 0.6659, 0.6665, 0.057], ["Ga", 0.8345, 0.0008, 0.0561], ["Ga", 0.6657, 0.1654, 0.0562], ["Ga", 0.8326, 0.4993, 0.0565], ["Ga", 0.0, 0.8344, 0.0559], ["Ga", 0.0001, 0.3336, 0.056], ["N", 0.0, 0.5, 0.0705], ["N", 0.1667, 0.8333, 0.0705], ["N", 0.0, 0.0, 0.0705], ["N", 0.1667, 0.3333, 0.0705], ["N", 0.3333, 0.6667, 0.0705], ["N", 0.3333, 0.1667, 0.0705], ["N", 0.5, 0.5, 0.0705], ["N", 0.6667, 0.8333, 0.0705], ["N", 0.5, 0.0, 0.0705], ["N", 0.6667, 0.3333, 0.0705], ["N", 0.8333, 0.6667, 0.0705], ["N", 0.8333, 0.1667, 0.0705], ["Ga", 0.0, 0.5, 0.1131], ["Ga", 0.1667, 0.8333, 0.1131], ["Ga", 0.0, 0.0, 0.1131], ["Ga", 0.1667, 0.3333, 0.1131], ["Ga", 0.3333, 0.6667, 0.1131], ["Ga", 0.3333, 0.1667, 0.1131], ["Ga", 0.5, 0.5, 0.1131], ["Ga", 0.6667, 0.8333, 0.1131], ["Ga", 0.5, 0.0, 0.1131], ["Ga", 0.6667, 0.3333, 0.1131], ["Ga", 0.8333, 0.6667, 0.1131], ["Ga", 0.8333, 0.1667, 0.1131], ["N", 0.1667, 0.6667, 0.127], ["N", 0.3333, 1.0, 0.127], ["N", 0.1667, 0.1667, 0.127], ["N", 0.3333, 0.5, 0.127], ["N", 0.5, 0.8333, 0.127], ["N", 0.5, 0.3333, 0.127], ["N", 0.6667, 0.6667, 0.127], ["N", 0.8333, 1.0, 0.127], ["N", 0.6667, 0.1667, 0.127], ["N", 0.8333, 0.5, 0.127], ["N", 0.0, 0.8333, 0.127], ["N", 1.0, 0.3333, 0.127], ["Ga", 0.1667, 0.6667, 0.1696], ["Ga", 0.3333, 1.0, 0.1696], ["Ga", 0.1667, 0.1667, 0.1696], ["Ga", 0.3333, 0.5, 0.1696], ["Ga", 0.5, 0.8333, 0.1696], ["Ga", 0.5, 0.3333, 0.1696], ["Ga", 0.6667, 0.6667, 0.1696], ["Ga", 0.8333, 1.0, 0.1696], ["Ga", 0.6667, 0.1667, 0.1696], ["Ga", 0.8333, 0.5, 0.1696], ["Ga", 0.0, 0.8333, 0.1696], ["Ga", 1.0, 0.3333, 0.1696], ["N", 0.0, 0.5, 0.1836], ["N", 0.1667, 0.8333, 0.1836], ["N", 0.0, 0.0, 0.1836], ["N", 0.1667, 0.3333, 0.1836], ["N", 0.3333, 0.6667, 0.1836], ["N", 0.3333, 0.1667, 0.1836], ["N", 0.5, 0.5, 0.1836], ["N", 0.6667, 0.8333, 0.1836], ["N", 0.5, 0.0, 0.1836], ["N", 0.6667, 0.3333, 0.1836], ["N", 0.8333, 0.6667, 0.1836], ["N", 0.8333, 0.1667, 0.1836], ["Ga", 0.0, 0.5, 0.2262], ["Ga", 0.1667, 0.8333, 0.2262], ["Ga", 0.0, 0.0, 0.2262], ["Ga", 0.1667, 0.3333, 0.2262], ["Ga", 0.3333, 0.6667, 0.2262], ["Ga", 0.3333, 0.1667, 0.2262], ["Ga", 0.5, 0.5, 0.2262], ["Ga", 0.6667, 0.8333, 0.2262], ["Ga", 0.5, 0.0, 0.2262], ["Ga", 0.6667, 0.3333, 0.2262], ["Ga", 0.8333, 0.6667, 0.2262], ["Ga", 0.8333, 0.1667, 0.2262], ["N", 0.1667, 0.6667, 0.2401], ["N", 0.3333, 1.0, 0.2401], ["N", 0.1667, 0.1667, 0.2401], ["N", 0.3333, 0.5, 0.2401], ["N", 0.5, 0.8333, 0.2401], ["N", 0.5, 0.3333, 0.2401], ["N", 0.6667, 0.6667, 0.2401], ["N", 0.8333, 1.0, 0.2401], ["N", 0.6667, 0.1667, 0.2401], ["N", 0.8333, 0.5, 0.2401], ["N", 0.0, 0.8333, 0.2401], ["N", 1.0, 0.3333, 0.2401], ["H", 0.3333, 1.0, 0.2623], ["H", 0.1667, 0.1667, 0.2623], ["H", 0.3333, 0.5, 0.2623], ["H", 0.5, 0.8333, 0.2623], ["H", 0.6667, 0.6667, 0.2623], ["H", 0.6667, 0.1667, 0.2623], ["H", 0.8333, 0.5, 0.2623], ["H", 0.0, 0.8333, 0.2623], ["H", 1.0, 0.3333, 0.2623], ["O", 0.8275, 0.1739, 0.651], ["O", 0.4352, 0.4997, 0.7616], ["O", 0.9526, 0.4862, 0.7442], ["Ti", 0.1552, 0.9795, 0.7478], ["O", 0.7848, 0.5441, 0.7636], ["O", 0.1296, 0.1765, 0.8115], ["Ti", 0.1816, 0.8399, 0.6874], ["Ti", 0.4871, 0.144, 0.94], ["O", 0.5543, 0.3628, 0.7505], ["Ti", 0.8747, 0.5486, 0.6732], ["O", 0.9737, 0.2886, 0.7643], ["O", 0.1422, 0.0632, 0.9006], ["Ti", 0.634, 0.69, 0.9414], ["Ti", 0.4923, 0.2294, 0.7852], ["O", 0.3427, 0.6784, 0.9636], ["O", 0.1491, 0.7664, 0.8551], ["O", 0.9896, 0.5199, 0.799], ["Ti", 0.2777, 0.7782, 0.9383], ["O", 0.1865, 0.8262, 0.7601], ["Ti", 0.926, 0.2801, 0.866], ["O", 0.6593, 0.3274, 0.6493], ["O", 0.8299, 0.3329, 0.6944], ["O", 0.9677, 0.1801, 0.694], ["Sn", 0.9599, 0.1226, 0.7875], ["O", 0.1989, 0.007, 0.85], ["Ti", 0.1442, 0.9037, 0.8886], ["O", 0.1269, 0.7597, 0.9596], ["O", 0.9391, 0.4776, 0.9588], ["O", 0.1647, 0.3681, 0.651], ["O", 0.0081, 0.174, 0.8638], ["O", 0.336, 0.8363, 0.6972], ["Ti", 0.852, 0.7764, 0.8207], ["O", 0.9744, 0.4743, 0.6503], ["Ti", 0.6652, 0.1882, 0.6733], ["O", 0.7151, 0.4991, 0.6969], ["O", 0.4931, 0.5324, 0.9614], ["O", 0.8763, 0.2216, 0.8131], ["O", 0.1907, 0.327, 0.7422], ["O", 0.4907, 0.914, 0.756], ["O", 0.65, 0.0206, 0.7006], ["O", 0.6888, 0.3261, 0.8051], ["O", 0.9825, 0.7374, 0.8046], ["O", 0.4508, 0.2118, 0.9048], ["O", 0.8072, 0.6576, 0.9612], ["O", 0.4874, 0.3651, 0.8048], ["Ti", 0.3266, 0.5374, 0.9344], ["Ti", 0.654, 0.0418, 0.7413], ["Ti", 0.3186, 0.7814, 0.7705], ["O", 0.6703, 0.8712, 0.653], ["O", 0.689, 0.7196, 0.7568], ["O", 0.5372, 0.278, 0.8553], ["Ti", 0.4426, 0.3566, 0.8841], ["O", 0.8843, 0.7949, 0.8592], ["Sn", 0.4947, 0.8406, 0.6757], ["O", 0.3218, 0.3681, 0.9132], ["O", 0.1905, 0.3538, 0.9591], ["O", 0.9608, 0.795, 0.7462], ["O", 0.9968, 0.7453, 0.9058], ["O", 0.8041, 0.4973, 0.9134], ["O", 0.1834, 0.8647, 0.6496], ["O", 0.6803, 0.61, 0.8126], ["Ti", 0.8603, 0.3377, 0.7884], ["Ti", 0.3098, 0.9273, 0.8334], ["O", 0.36, 0.6655, 0.65], ["O", 0.6343, 0.1521, 0.9155], ["Ti", 0.8117, 0.2997, 0.935], ["O", 0.6743, 0.839, 0.9618], ["O", 0.8219, 0.8885, 0.7045], ["O", 0.5573, 0.224, 0.6986], ["O", 0.3154, 0.1569, 0.759], ["Sn", 0.7342, 0.3887, 0.7291], ["O", 0.459, 0.6609, 0.6977], ["Ti", 0.8515, 0.0134, 0.6743], ["O", 0.6965, 0.2203, 0.7555], ["Ti", 0.1518, 0.1545, 0.849], ["O", 0.8473, 0.6509, 0.648], ["O", 0.8294, 0.1926, 0.9604], ["O", 0.2834, 0.9118, 0.9108], ["O", 0.18, 0.9828, 0.7103], ["O", 0.7821, 0.0087, 0.7573], ["O", 0.6316, 0.2845, 0.9604], ["Ti", 0.6097, 0.5484, 0.773], ["O", 0.6071, 0.5154, 0.8718], ["O", 0.7345, 0.2004, 0.8616], ["O", 0.8339, 0.5373, 0.8485], ["O", 0.967, 0.0017, 0.65], ["O", 0.0216, 0.6736, 0.6946], ["Ti", 0.0191, 0.6017, 0.8372], ["O", 0.484, 0.6556, 0.9167], ["Ti", 0.6472, 0.4309, 0.8323], ["Ti", 0.5693, 0.1517, 0.8766], ["O", 0.4462, 0.9842, 0.8597], ["O", 0.2361, 0.5998, 0.7585], ["O", 0.748, 0.7252, 0.9097], ["O", 0.0342, 0.4628, 0.8535], ["O", 0.4401, 0.9719, 0.959], ["Ti", 0.3489, 0.515, 0.6771], ["O", 0.3145, 0.3128, 0.8567], ["O", 0.5274, 0.0192, 0.6514], ["O", 0.3069, 0.7871, 0.8093], ["O", 0.4001, 0.0659, 0.8047], ["O", 0.2256, 0.6204, 0.9176], ["Ti", 0.8415, 0.8728, 0.742], ["O", 0.4808, 0.4859, 0.6521], ["O", 0.0286, 0.0371, 0.9588], ["O", 0.0238, 0.0366, 0.7552], ["O", 0.3748, 0.2045, 0.6516], ["O", 0.3869, 0.3738, 0.7006], ["O", 0.8645, 0.9292, 0.8062], ["Sn", 0.1847, 0.1862, 0.9366], ["Ti", 0.0091, 0.3375, 0.6746], ["Ti", 0.4994, 0.3364, 0.674], ["O", 0.3372, 0.1666, 0.9589], ["Ti", 0.9733, 0.6541, 0.7669], ["O", 0.9225, 0.3072, 0.9054], ["Ti", 0.3548, 0.3371, 0.7412], ["Ti", 0.9247, 0.6228, 0.939], ["O", 0.152, 0.4667, 0.7001], ["Ti", 0.1113, 0.4412, 0.7404], ["Ti", 0.7998, 0.6408, 0.885]]}, "structure_after_r2scan": {"lattice_angstrom": [[9.567, 5.524, 0.0], [-9.567, 5.524, 0.0], [0.0, 0.0, 45.928]], "sites_fractional": [["Ga", 0.9997, 0.4983, 0.6107], ["Ga", 0.1693, 0.8363, 0.6106], ["Ga", 0.0, 0.0008, 0.6107], ["Ga", 0.1689, 0.3363, 0.6111], ["Ga", 0.335, 0.6658, 0.6106], ["Ga", 0.338, 0.1695, 0.6116], ["Ga", 0.5007, 0.5011, 0.6113], ["Ga", 0.6689, 0.8384, 0.6124], ["Ga", 0.5031, 0.0035, 0.6111], ["Ga", 0.6691, 0.3354, 0.6086], ["Ga", 0.8368, 0.6682, 0.6098], ["Ga", 0.8344, 0.1677, 0.6103], ["N", 0.1677, 0.6669, 0.5977], ["N", 0.3374, 0.0039, 0.5971], ["N", 0.1699, 0.1685, 0.5983], ["N", 0.3354, 0.5003, 0.5965], ["N", 0.5013, 0.8355, 0.5974], ["N", 0.5023, 0.3367, 0.5965], ["N", 0.6679, 0.6702, 0.5984], ["N", 0.8335, 0.0012, 0.5966], ["N", 0.6686, 0.168, 0.5963], ["N", 0.8356, 0.5007, 0.5958], ["N", 0.003, 0.8365, 0.5967], ["N", 0.0016, 0.3331, 0.5965], ["Ga", 0.1668, 0.6666, 0.5548], ["Ga", 0.3343, 0.0009, 0.5546], ["Ga", 0.1673, 0.1671, 0.555], ["Ga", 0.3336, 0.4999, 0.5544], ["Ga", 0.5005, 0.8339, 0.5548], ["Ga", 0.5, 0.3339, 0.5543], ["Ga", 0.6665, 0.6674, 0.5551], ["Ga", 0.8329, 0.9999, 0.5544], ["Ga", 0.6669, 0.1665, 0.5541], ["Ga", 0.8339, 0.5, 0.5539], ["Ga", 0.0006, 0.834, 0.5544], ["Ga", 0.0002, 0.3332, 0.5544], ["N", 0.0, 0.5, 0.5404], ["N", 0.1667, 0.8333, 0.5404], ["N", 0.0, 0.0, 0.5404], ["N", 0.1667, 0.3333, 0.5404], ["N", 0.3333, 0.6667, 0.5404], ["N", 0.3333, 0.1667, 0.5404], ["N", 0.5, 0.5, 0.5404], ["N", 0.6667, 0.8333, 0.5404], ["N", 0.5, 0.0, 0.5404], ["N", 0.6667, 0.3333, 0.5404], ["N", 0.8333, 0.6667, 0.5404], ["N", 0.8333, 0.1667, 0.5404], ["Ga", 0.0, 0.5, 0.4978], ["Ga", 0.1667, 0.8333, 0.4978], ["Ga", 0.0, 0.0, 0.4978], ["Ga", 0.1667, 0.3333, 0.4978], ["Ga", 0.3333, 0.6667, 0.4978], ["Ga", 0.3333, 0.1667, 0.4978], ["Ga", 0.5, 0.5, 0.4978], ["Ga", 0.6667, 0.8333, 0.4978], ["Ga", 0.5, 0.0, 0.4978], ["Ga", 0.6667, 0.3333, 0.4978], ["Ga", 0.8333, 0.6667, 0.4978], ["Ga", 0.8333, 0.1667, 0.4978], ["N", 0.1667, 0.6667, 0.4839], ["N", 0.3333, 1.0, 0.4839], ["N", 0.1667, 0.1667, 0.4839], ["N", 0.3333, 0.5, 0.4839], ["N", 0.5, 0.8333, 0.4839], ["N", 0.5, 0.3333, 0.4839], ["N", 0.6667, 0.6667, 0.4839], ["N", 0.8333, 1.0, 0.4839], ["N", 0.6667, 0.1667, 0.4839], ["N", 0.8333, 0.5, 0.4839], ["N", 0.0, 0.8333, 0.4839], ["N", 1.0, 0.3333, 0.4839], ["Ga", 0.1667, 0.6667, 0.4413], ["Ga", 0.3333, 1.0, 0.4413], ["Ga", 0.1667, 0.1667, 0.4413], ["Ga", 0.3333, 0.5, 0.4413], ["Ga", 0.5, 0.8333, 0.4413], ["Ga", 0.5, 0.3333, 0.4413], ["Ga", 0.6667, 0.6667, 0.4413], ["Ga", 0.8333, 1.0, 0.4413], ["Ga", 0.6667, 0.1667, 0.4413], ["Ga", 0.8333, 0.5, 0.4413], ["Ga", 0.0, 0.8333, 0.4413], ["Ga", 1.0, 0.3333, 0.4413], ["N", 0.0, 0.5, 0.4273], ["N", 0.1667, 0.8333, 0.4273], ["N", 0.0, 0.0, 0.4273], ["N", 0.1667, 0.3333, 0.4273], ["N", 0.3333, 0.6667, 0.4273], ["N", 0.3333, 0.1667, 0.4273], ["N", 0.5, 0.5, 0.4273], ["N", 0.6667, 0.8333, 0.4273], ["N", 0.5, 0.0, 0.4273], ["N", 0.6667, 0.3333, 0.4273], ["N", 0.8333, 0.6667, 0.4273], ["N", 0.8333, 0.1667, 0.4273], ["Ga", 0.0, 0.5, 0.3847], ["Ga", 0.1667, 0.8333, 0.3847], ["Ga", 0.0, 0.0, 0.3847], ["Ga", 0.1667, 0.3333, 0.3847], ["Ga", 0.3333, 0.6667, 0.3847], ["Ga", 0.3333, 0.1667, 0.3847], ["Ga", 0.5, 0.5, 0.3847], ["Ga", 0.6667, 0.8333, 0.3847], ["Ga", 0.5, 0.0, 0.3847], ["Ga", 0.6667, 0.3333, 0.3847], ["Ga", 0.8333, 0.6667, 0.3847], ["Ga", 0.8333, 0.1667, 0.3847], ["N", 0.1667, 0.6667, 0.3708], ["N", 0.3333, 1.0, 0.3708], ["N", 0.1667, 0.1667, 0.3708], ["N", 0.3333, 0.5, 0.3708], ["N", 0.5, 0.8333, 0.3708], ["N", 0.5, 0.3333, 0.3708], ["N", 0.6667, 0.6667, 0.3708], ["N", 0.8333, 1.0, 0.3708], ["N", 0.6667, 0.1667, 0.3708], ["N", 0.8333, 0.5, 0.3708], ["N", 0.0, 0.8333, 0.3708], ["N", 1.0, 0.3333, 0.3708], ["H", 0.3333, 1.0, 0.3486], ["H", 0.1667, 0.1667, 0.3486], ["H", 0.3333, 0.5, 0.3486], ["H", 0.5, 0.8333, 0.3486], ["H", 0.6667, 0.6667, 0.3486], ["H", 0.6667, 0.1667, 0.3486], ["H", 0.8333, 0.5, 0.3486], ["H", 0.0, 0.8333, 0.3486], ["H", 1.0, 0.3333, 0.3486], ["Ga", 0.9949, 0.4951, 0.9993], ["Ga", 0.1608, 0.825, 0.9992], ["Ga", 0.0045, 0.0056, 0.9973], ["Ga", 0.1689, 0.3349, 0.999], ["Ga", 0.3349, 0.6656, 0.003], ["Ga", 0.332, 0.1647, 1.0], ["Ga", 0.4987, 0.5011, 0.0006], ["Ga", 0.6684, 0.8355, 0.0013], ["Ga", 0.4946, 0.9938, 0.9995], ["Ga", 0.6633, 0.3286, 0.0003], ["Ga", 0.829, 0.6653, 0.0016], ["Ga", 0.8326, 0.1653, 0.0001], ["N", 0.1626, 0.6609, 0.0142], ["N", 0.3272, 0.9945, 0.0133], ["N", 0.1694, 0.1696, 0.0139], ["N", 0.3325, 0.4984, 0.015], ["N", 0.5016, 0.8349, 0.0149], ["N", 0.499, 0.3328, 0.0135], ["N", 0.6652, 0.6668, 0.0151], ["N", 0.8375, 0.0021, 0.0136], ["N", 0.6623, 0.161, 0.0139], ["N", 0.8295, 0.4966, 0.014], ["N", 0.9994, 0.8342, 0.0127], ["N", 0.0011, 0.3332, 0.0133], ["Ga", 0.1655, 0.6658, 0.0566], ["Ga", 0.3323, 0.9991, 0.0561], ["Ga", 0.1669, 0.1672, 0.0561], ["Ga", 0.3329, 0.499, 0.0569], ["Ga", 0.5009, 0.8344, 0.057], ["Ga", 0.4998, 0.3334, 0.0563], ["Ga", 0.6663, 0.6666, 0.057], ["Ga", 0.8348, 0.0007, 0.0561], ["Ga", 0.666, 0.1655, 0.0563], ["Ga", 0.8328, 0.4993, 0.0565], ["Ga", 0.0005, 0.8345, 0.0558], ["Ga", 0.0008, 0.3337, 0.056], ["N", 0.0, 0.5, 0.0705], ["N", 0.1667, 0.8333, 0.0705], ["N", 0.0, 0.0, 0.0705], ["N", 0.1667, 0.3333, 0.0705], ["N", 0.3333, 0.6667, 0.0705], ["N", 0.3333, 0.1667, 0.0705], ["N", 0.5, 0.5, 0.0705], ["N", 0.6667, 0.8333, 0.0705], ["N", 0.5, 0.0, 0.0705], ["N", 0.6667, 0.3333, 0.0705], ["N", 0.8333, 0.6667, 0.0705], ["N", 0.8333, 0.1667, 0.0705], ["Ga", 0.0, 0.5, 0.1131], ["Ga", 0.1667, 0.8333, 0.1131], ["Ga", 0.0, 0.0, 0.1131], ["Ga", 0.1667, 0.3333, 0.1131], ["Ga", 0.3333, 0.6667, 0.1131], ["Ga", 0.3333, 0.1667, 0.1131], ["Ga", 0.5, 0.5, 0.1131], ["Ga", 0.6667, 0.8333, 0.1131], ["Ga", 0.5, 0.0, 0.1131], ["Ga", 0.6667, 0.3333, 0.1131], ["Ga", 0.8333, 0.6667, 0.1131], ["Ga", 0.8333, 0.1667, 0.1131], ["N", 0.1667, 0.6667, 0.127], ["N", 0.3333, 1.0, 0.127], ["N", 0.1667, 0.1667, 0.127], ["N", 0.3333, 0.5, 0.127], ["N", 0.5, 0.8333, 0.127], ["N", 0.5, 0.3333, 0.127], ["N", 0.6667, 0.6667, 0.127], ["N", 0.8333, 1.0, 0.127], ["N", 0.6667, 0.1667, 0.127], ["N", 0.8333, 0.5, 0.127], ["N", 0.0, 0.8333, 0.127], ["N", 1.0, 0.3333, 0.127], ["Ga", 0.1667, 0.6667, 0.1696], ["Ga", 0.3333, 1.0, 0.1696], ["Ga", 0.1667, 0.1667, 0.1696], ["Ga", 0.3333, 0.5, 0.1696], ["Ga", 0.5, 0.8333, 0.1696], ["Ga", 0.5, 0.3333, 0.1696], ["Ga", 0.6667, 0.6667, 0.1696], ["Ga", 0.8333, 1.0, 0.1696], ["Ga", 0.6667, 0.1667, 0.1696], ["Ga", 0.8333, 0.5, 0.1696], ["Ga", 0.0, 0.8333, 0.1696], ["Ga", 1.0, 0.3333, 0.1696], ["N", 0.0, 0.5, 0.1836], ["N", 0.1667, 0.8333, 0.1836], ["N", 0.0, 0.0, 0.1836], ["N", 0.1667, 0.3333, 0.1836], ["N", 0.3333, 0.6667, 0.1836], ["N", 0.3333, 0.1667, 0.1836], ["N", 0.5, 0.5, 0.1836], ["N", 0.6667, 0.8333, 0.1836], ["N", 0.5, 0.0, 0.1836], ["N", 0.6667, 0.3333, 0.1836], ["N", 0.8333, 0.6667, 0.1836], ["N", 0.8333, 0.1667, 0.1836], ["Ga", 0.0, 0.5, 0.2262], ["Ga", 0.1667, 0.8333, 0.2262], ["Ga", 0.0, 0.0, 0.2262], ["Ga", 0.1667, 0.3333, 0.2262], ["Ga", 0.3333, 0.6667, 0.2262], ["Ga", 0.3333, 0.1667, 0.2262], ["Ga", 0.5, 0.5, 0.2262], ["Ga", 0.6667, 0.8333, 0.2262], ["Ga", 0.5, 0.0, 0.2262], ["Ga", 0.6667, 0.3333, 0.2262], ["Ga", 0.8333, 0.6667, 0.2262], ["Ga", 0.8333, 0.1667, 0.2262], ["N", 0.1667, 0.6667, 0.2401], ["N", 0.3333, 1.0, 0.2401], ["N", 0.1667, 0.1667, 0.2401], ["N", 0.3333, 0.5, 0.2401], ["N", 0.5, 0.8333, 0.2401], ["N", 0.5, 0.3333, 0.2401], ["N", 0.6667, 0.6667, 0.2401], ["N", 0.8333, 1.0, 0.2401], ["N", 0.6667, 0.1667, 0.2401], ["N", 0.8333, 0.5, 0.2401], ["N", 0.0, 0.8333, 0.2401], ["N", 1.0, 0.3333, 0.2401], ["H", 0.3333, 1.0, 0.2623], ["H", 0.1667, 0.1667, 0.2623], ["H", 0.3333, 0.5, 0.2623], ["H", 0.5, 0.8333, 0.2623], ["H", 0.6667, 0.6667, 0.2623], ["H", 0.6667, 0.1667, 0.2623], ["H", 0.8333, 0.5, 0.2623], ["H", 0.0, 0.8333, 0.2623], ["H", 1.0, 0.3333, 0.2623], ["O", 0.8338, 0.1731, 0.6511], ["O", 0.4522, 0.4975, 0.7615], ["O", 0.9646, 0.4808, 0.7456], ["Ti", 0.1722, 0.9793, 0.7476], ["O", 0.8013, 0.5472, 0.7634], ["O", 0.145, 0.1734, 0.8116], ["Ti", 0.1906, 0.8366, 0.6874], ["Ti", 0.4979, 0.1443, 0.9401], ["O", 0.5718, 0.3628, 0.7506], ["Ti", 0.8839, 0.5494, 0.6735], ["O", 0.9898, 0.2864, 0.7642], ["O", 0.1538, 0.0607, 0.9006], ["Ti", 0.6451, 0.6884, 0.9413], ["Ti", 0.513, 0.2284, 0.7849], ["O", 0.3525, 0.6776, 0.9634], ["O", 0.1637, 0.7675, 0.8551], ["O", 0.0076, 0.521, 0.7994], ["Ti", 0.2858, 0.7748, 0.9381], ["O", 0.2024, 0.8256, 0.76], ["Ti", 0.9428, 0.2806, 0.8674], ["O", 0.6625, 0.3251, 0.6493], ["O", 0.8354, 0.3284, 0.6948], ["O", 0.9736, 0.1776, 0.6942], ["Sn", 0.9762, 0.122, 0.7876], ["O", 0.2181, 0.0087, 0.8503], ["Ti", 0.1573, 0.9019, 0.8883], ["O", 0.1353, 0.7596, 0.9594], ["O", 0.9465, 0.4774, 0.9591], ["O", 0.1697, 0.3655, 0.6509], ["O", 0.028, 0.1775, 0.8647], ["O", 0.3456, 0.8339, 0.6977], ["Ti", 0.8662, 0.776, 0.8205], ["O", 0.9784, 0.4711, 0.6505], ["Ti", 0.6696, 0.1849, 0.6733], ["O", 0.7292, 0.4993, 0.698], ["O", 0.5027, 0.5308, 0.9611], ["O", 0.8949, 0.2224, 0.8129], ["O", 0.2073, 0.3269, 0.7427], ["O", 0.5068, 0.912, 0.7564], ["O", 0.6593, 0.0176, 0.7003], ["O", 0.7072, 0.3271, 0.8049], ["O", 0.9979, 0.7382, 0.8044], ["O", 0.4612, 0.2084, 0.9046], ["O", 0.8142, 0.6569, 0.9611], ["O", 0.5047, 0.3614, 0.805], ["Ti", 0.3388, 0.5356, 0.9343], ["Ti", 0.6682, 0.0403, 0.741], ["Ti", 0.3344, 0.7798, 0.7707], ["O", 0.6763, 0.8699, 0.653], ["O", 0.7066, 0.7229, 0.7575], ["O", 0.5569, 0.2777, 0.8557], ["Ti", 0.4577, 0.3559, 0.8844], ["O", 0.8999, 0.7959, 0.8589], ["Sn", 0.5012, 0.8373, 0.6755], ["O", 0.3345, 0.3667, 0.9134], ["O", 0.2008, 0.3527, 0.9589], ["O", 0.9769, 0.7953, 0.7464], ["O", 0.0089, 0.7422, 0.9056], ["O", 0.8137, 0.4963, 0.9133], ["O", 0.1907, 0.8585, 0.6497], ["O", 0.6956, 0.6092, 0.8126], ["Ti", 0.8791, 0.3396, 0.7883], ["Ti", 0.3275, 0.9279, 0.8335], ["O", 0.3656, 0.6635, 0.6502], ["O", 0.6475, 0.1537, 0.9159], ["Ti", 0.8214, 0.299, 0.9355], ["O", 0.6819, 0.8364, 0.9617], ["O", 0.8339, 0.888, 0.7046], ["O", 0.5606, 0.2193, 0.698], ["O", 0.3327, 0.1555, 0.7585], ["Sn", 0.7517, 0.3904, 0.7297], ["O", 0.4682, 0.6579, 0.6973], ["Ti", 0.8563, 0.0109, 0.6744], ["O", 0.7074, 0.2168, 0.7555], ["Ti", 0.1684, 0.1539, 0.8491], ["O", 0.8551, 0.6512, 0.6484], ["O", 0.8375, 0.1907, 0.9607], ["O", 0.2958, 0.9095, 0.9106], ["O", 0.1917, 0.981, 0.7099], ["O", 0.7982, 0.0094, 0.7568], ["O", 0.6416, 0.2873, 0.9603], ["Ti", 0.6281, 0.5504, 0.7729], ["O", 0.6218, 0.5142, 0.8717], ["O", 0.7518, 0.1962, 0.8621], ["O", 0.8501, 0.5374, 0.8484], ["O", 0.9719, 0.001, 0.65], ["O", 0.0323, 0.6702, 0.6955], ["Ti", 0.0355, 0.6011, 0.8375], ["O", 0.4959, 0.6536, 0.9164], ["Ti", 0.6624, 0.4297, 0.8323], ["Ti", 0.5858, 0.1499, 0.8767], ["O", 0.4639, 0.982, 0.8598], ["O", 0.2521, 0.5994, 0.7583], ["O", 0.7609, 0.7244, 0.9096], ["O", 0.0488, 0.4621, 0.8543], ["O", 0.45, 0.9737, 0.9593], ["Ti", 0.3556, 0.5105, 0.6772], ["O", 0.3322, 0.3116, 0.8566], ["O", 0.5325, 0.0168, 0.6515], ["O", 0.3203, 0.7848, 0.8093], ["O", 0.4174, 0.0656, 0.8048], ["O", 0.2353, 0.618, 0.9178], ["Ti", 0.858, 0.8748, 0.7421], ["O", 0.4847, 0.4799, 0.6519], ["O", 0.0393, 0.0368, 0.9587], ["O", 0.0406, 0.0367, 0.7554], ["O", 0.3746, 0.1966, 0.6514], ["O", 0.3956, 0.3713, 0.7005], ["O", 0.8785, 0.9288, 0.8058], ["Sn", 0.195, 0.1844, 0.9363], ["Ti", 0.0148, 0.3342, 0.6746], ["Ti", 0.5013, 0.3279, 0.6731], ["O", 0.3469, 0.1666, 0.9589], ["Ti", 0.9918, 0.6576, 0.7671], ["O", 0.9368, 0.3094, 0.9064], ["Ti", 0.3708, 0.3351, 0.7411], ["Ti", 0.9329, 0.6217, 0.9391], ["O", 0.1608, 0.4624, 0.7001], ["Ti", 0.1273, 0.4388, 0.7405], ["Ti", 0.8139, 0.6413, 0.8848]]}, "definitions": "The barrier for holes is the channel's valence edge less the insulator's, and that for electrons is the insulator's conduction edge less the channel's. By our own rule, the glass's valence edge passes over one filled level for every 20 anions, which in oxides usually puts it 0.2 to 0.7 eV under the highest, and with nitrogen can put it further. Its conduction edge passes over up to as many empty levels that are spread over fewer than ten atoms.", "run_times": ["r²SCAN and HSE06 on the channel's crystal (4 atoms): 11 s on 16 vCPUs (Intel Xeon).", "melt, quench and vibrations of the glass with PET-MAD, 6 runs (105 atoms): 926 to 996 s each on 4 vCPUs (Intel Xeon).", "r²SCAN relaxation of the glass in the DFT code, 6 runs (105 atoms): 192 to 433 s each on 16 vCPUs (AMD EPYC).", "levels of the glass in the DFT code, once with HSE06 and twice with dielectric-dependent PBE0, 6 runs (105 atoms): 382 to 717 s each on 16 vCPUs (AMD EPYC, Intel Xeon).", "melt and quench of the insulator on the channel with PET-MAD, 10 runs (288 atoms): 1,511 to 2,549 s each on 16 vCPUs (AMD EPYC).", "r²SCAN relaxation of the stack in the DFT code, 10 runs (378 atoms): 548 to 1,184 s each on 16 vCPUs (Intel Xeon)."]}